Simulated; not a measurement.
{"formula": "Sc2Cu3Ga4", "space_group": "Cmce", "property": "electric field gradients and quadrupole couplings", "method": {"name": "r²SCAN", "program": "dft", "known_error": "In our tests on 74 crystals, 83 quadrupole couplings of various elements lay typically 10% from the measured ones, and within 25% four times in five, though small ones can be far off."}, "notes": ["The gradients are for atoms at rest. Vzz is the tensor's principal value of largest size. A coupling is the size of eQVzz/h, for the isotope's tabulated quadrupole moment Q (Stone, IAEA, INDC(NDS)-0833, 2021). A site's number counts its element's sites in the structure's order."], "caution": "Some of these results are doubtful; see the notes after them.", "structure": {"cell": {"a": 5.375, "b": 14.434, "c": 7.209}, "sites": [["Sc", "8f", 0, 0.1053, 0.4008], ["Cu", "4a", 0, 0, 0], ["Cu", "8e", 0.25, 0.2634, 0.25], ["Ga", "8e", 0.25, 0.4355, 0.25], ["Ga", "8f", 0, 0.1762, 0.0177]], "relaxed_in": "r²SCAN", "starting_structure": "a calculated one from the Alexandria database"}, "values": {"sites": {"Sc": {"Vzz_1e21_V_per_m2": 2.63, "asymmetry": 0.53, "isotope": "45Sc", "quadrupole_coupling_size_MHz": 14.0, "highest_NQR_line_MHz": 2.91}, "Cu1": {"Vzz_1e21_V_per_m2": -0.46, "asymmetry": 0.85, "Vzz_axis": "along a", "isotope": "63Cu", "quadrupole_coupling_size_MHz": 2.47, "highest_NQR_line_MHz": 1.38}, "Cu2": {"Vzz_1e21_V_per_m2": 1.48, "asymmetry": 0.67, "Vzz_axis": "at 39° to its shortest bond (to Ga)", "isotope": "63Cu", "quadrupole_coupling_size_MHz": 7.87, "highest_NQR_line_MHz": 4.22}, "Ga1": {"Vzz_1e21_V_per_m2": 4.36, "asymmetry": 0.8, "isotope": "69Ga", "quadrupole_coupling_size_MHz": 18.0, "highest_NQR_line_MHz": 9.91}, "Ga2": {"Vzz_1e21_V_per_m2": 3.18, "asymmetry": 0.85, "isotope": "69Ga", "quadrupole_coupling_size_MHz": 13.1, "highest_NQR_line_MHz": 7.32}}}, "ground_state": {"method": "r²SCAN", "program": "dft", "energy_above_hull_meV_per_atom": 41, "magnetic_order": "none"}, "notes_on_the_results": {"notes": ["At Cu1, a coarser mesh of k-points changes the gradient by 5%.", "By Löwdin's projections, Cu1's d orbitals hold 9.68 electrons, and dxy + dx²−y² − (dxz + dyz)/2 − dz² is −0.01, with z along the axis of Vzz; Cu2's d orbitals hold 9.69 electrons, and dxy + dx²−y² − (dxz + dyz)/2 − dz² is −0.02, with z along the axis of Vzz. These counts move charge from anions to cations, so they compare only between sites with like neighbours, and to about 0.03 electron. A positive imbalance makes Vzz more positive, but uneven p orbitals, which aren't counted, often outweigh it.", "At Sc, Ga1 and Ga2, a coarser mesh of k-points may change the gradient by up to a quarter, or by 0.04 × 10²¹ V/m² where it is small.", "Where the asymmetry is near 1, Vzz's sign and axis say little."]}, "run_times": {"this_property": ["r²SCAN single point with electric field gradients, 2 runs (18 atoms): 31 s (320 k-points) and 33 s (756 k-points) on 16 vCPUs.", "r²SCAN single point (18 atoms, 320 k-points): 21 s on 16 vCPUs (AMD EPYC).", "Together these used 23 vCPU-minutes."]}}